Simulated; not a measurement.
{"formula": "AgS2", "space_group": "C2/m", "property": "band gap", "method": {"name": "HSE06, without phonons or spin–orbit coupling, but for the values that name the coupling", "program": "dft", "known_error": "In our tests on 80 compounds of Cu or Ag, HSE06 missed the measured gap by 0.35 eV on average, and was usually too narrow."}, "notes": ["HSE06's band edges were sought on its k-mesh, at points where the ground state's bands lie at or near their edges, and where its own levels pointed to a narrower gap. So a place that symmetry doesn't fix is usually taken from those bands, and is only rough.", "Coordinates of k are in the reciprocal axes of the conventional cell."], "caution": "The crystal's structure or ground state is in some doubt; see the notes after the results.", "values": {"band_gap_eV": 0.27, "gap_type": "indirect", "valence_top_at": "near k = (0.41, 0, −0.31)", "conduction_bottom_at": "near k = (1, 0.28, 0)", "least_direct_gap_eV": 1.07, "least_direct_gap_at": "near k = (1, 0.26, 0)", "band_gap_with_spin_orbit_eV": 0.27}, "structure": {"cell": {"a": 10.603, "b": 3.672, "c": 7.684, "beta": 123}, "sites": [["Ag", "4i", 0.1318, 0, 0.494], ["S", "4i", 0.2974, 0, 0.2375], ["S", "4i", 0.4849, 0, 0.2282]], "relaxed_in": "r²SCAN+rVV10", "starting_structure": "a calculated one from the Alexandria database"}, "ground_state": {"method": "r²SCAN+rVV10", "program": "dft", "energy_above_hull_meV_per_atom": 91, "band_gap_eV": 0.11, "magnetic_order": "none"}, "notes_on_the_results": {"notes": ["Spin–orbit coupling doesn't change the gap in r²SCAN on this structure, and so is taken not to change HSE06's.", "The remaining notes are on the crystal's structure and ground state.", "The crystal lies 91 meV per atom above another structure of this formula, one built by analogy in space group Pa-3."]}, "run_times": {"this_property": ["HSE06 single point with band energies (6 atoms, 135 k-points, bands at 6 k-points): 26 s on 16 vCPUs (Intel Xeon).", "HSE06 single point (6 atoms, 135 k-points): 25 s on 16 vCPUs (Intel Xeon).", "r²SCAN single point, 2 runs (6 atoms): 6 s (72 k-points) and 7 s (300 k-points) on 4 vCPUs.", "r²SCAN single point with band energies (6 atoms, 200 k-points, bands at 272 k-points): 26 s on 16 vCPUs (Intel Xeon).", "r²SCAN single point with band energies, 3 runs (6 atoms, 200 k-points): from 6 s (bands at 15 k-points) to 22 s (bands at 20 k-points) on 4 vCPUs, summing to 35 s.", "r²SCAN+SOC single point with band energies (6 atoms, 120 k-points, with a search for the band edges over many further k-points): 11 s on 16 vCPUs (Intel Xeon).", "Together these used 27 vCPU-minutes.", "Of these, the runs added for a study of the band edges with spin–orbit coupling (methods run: r²SCAN, r²SCAN+SOC) used 13 vCPU-minutes.", "A calculation may also rest on runs that weren't added for it."]}}